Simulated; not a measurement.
{"formula": "Pd2GeO6", "space_group": "C2/m", "property": "Seebeck coefficient against doping and temperature", "of": {"carriers": "holes"}, "method": {"name": "Boltzmann equation at a constant relaxation time, on r²SCAN's bands with spin–orbit coupling and without rVV10", "program": "The DFT code and BoltzTraP2 26.3.1", "known_error": "In our only tests with gaps over 1 eV in r²SCAN, on three oxides and TiCoSb, whose gaps reach 2.2 eV, it fell short of all 14 measured coefficients, typically by a third."}, "notes": ["BoltzTraP2 interpolated the bands from 252 k-points that symmetry leaves distinct, and misses further points near the edges by about 1 meV.", "Each mass is that of one parabolic band with as many holes and the same conductivity or Seebeck coefficient.", "The values without an axis are for grains of all orientations side by side. In so low a symmetry the axes are the conductivity's principal ones, which are found anew at each doping and temperature.", "While one sign of carrier conducts, the coefficient depends on how the relaxation time changes with energy, and not on its length. The second set of values has scattering in proportion to the density of states, which in doped crystals missed measurements by more, nearly always falling short, and sometimes had the wrong sign.", "Doping only moves the Fermi level in the static crystal's bands, which is crude at 10²¹ per cm³. Phonon drag and polarons are left out, and whether the crystal can be so doped or so heated isn't calculated.", "The remaining notes are on the crystal's structure and ground state.", "In our tests on compounds of Rh, Ir, Pd, Pt or Au with oxygen or a halogen, the gap in r²SCAN+rVV10 was typically 30 to 50% narrower than HSE06's, which may itself be too wide."], "caution": "Some of these results are doubtful; see the notes after them.", "values": {"net_doping_per_cm3": [1e+18, 1e+19, 1e+20, 1e+21], "seebeck_coefficient_microvolt_per_K": {"300 K": [689, 491, 296, 127], "600 K": [781, 582, 385, 195], "900 K": [814, 623, 425, 229]}, "seebeck_coefficient_with_scattering_by_density_of_states_microvolt_per_K": {"300 K": [636, 437, 242, 62], "600 K": [724, 526, 328, 143], "900 K": [733, 579, 382, 191]}, "seebeck_coefficient_by_axis_microvolt_per_K": {"best conducting": {"300 K": [678, 480, 284, 110], "600 K": [759, 561, 364, 172], "900 K": [790, 598, 400, 203]}, "second": {"300 K": [681, 483, 286, 192], "600 K": [838, 640, 441, 243], "900 K": [856, 664, 466, 266]}, "third": {"300 K": [747, 549, 356, 104], "600 K": [765, 567, 369, 181], "900 K": [807, 620, 423, 231]}}, "conductivity_over_relaxation_time_1e18_per_ohm_m_s": {"300 K": [0.0093, 0.093, 0.92, 8.0], "600 K": [0.0071, 0.071, 0.7, 6.5], "900 K": [0.0057, 0.057, 0.57, 5.3]}, "conductivity_over_relaxation_time_by_axis_1e18_per_ohm_m_s": {"best conducting": {"300 K": [0.019, 0.18, 1.8, 15], "600 K": [0.012, 0.12, 1.2, 11], "900 K": [0.0089, 0.089, 0.88, 7.9]}, "second": {"300 K": [0.005, 0.05, 0.49, 5.3], "600 K": [0.0056, 0.056, 0.56, 5.9], "900 K": [0.0056, 0.056, 0.56, 5.7]}, "third": {"300 K": [0.0043, 0.043, 0.44, 4.0], "600 K": [0.0034, 0.034, 0.33, 2.9], "900 K": [0.0026, 0.026, 0.26, 2.4]}}, "undoped_seebeck_coefficient_microvolt_per_K": {"900 K": -530}, "undoped_seebeck_coefficient_with_scattering_by_density_of_states_microvolt_per_K": {"900 K": -809}, "undoped_seebeck_coefficient_by_axis_microvolt_per_K": {"best conducting": {"900 K": -518}, "second": {"900 K": -491}, "third": {"900 K": -617}}, "undoped_conductivity_over_relaxation_time_1e18_per_ohm_m_s": {"900 K": 0.00084}, "undoped_conductivity_over_relaxation_time_by_axis_1e18_per_ohm_m_s": {"best conducting": {"900 K": 0.0013}, "second": {"900 K": 0.00076}, "third": {"900 K": 0.00051}}, "undoped_carriers_of_each_sign_per_cm3": {"900 K": 3.4e+16}, "fermi_level_below_the_valence_band_top_eV": {"300 K": [-0.15, -0.09, -0.02, 0.06], "600 K": [-0.35, -0.23, -0.11, 0.02], "900 K": [-0.58, -0.4, -0.22, -0.03]}, "conductivity_mass_in_electron_masses": {"300 K": [3.0, 3.0, 3.1, 3.5], "600 K": [4.0, 4.0, 4.0, 4.4], "900 K": [4.9, 4.9, 5.0, 5.3]}, "seebeck_mass_in_electron_masses": {"300 K": [4.6, 4.6, 4.6, 4.9], "600 K": [4.6, 4.6, 4.6, 4.6], "900 K": [4.2, 4.2, 4.2, 4.1]}, "highest_power_factor_over_relaxation_time_1e10_W_per_m_K2_s": {"300 K": 13, "600 K": 25, "900 K": 28}, "doping_at_that_power_factor_per_cm3": {"300 K": 1e+21, "600 K": 1e+21, "900 K": 1e+21}, "seebeck_coefficient_at_that_power_factor_microvolt_per_K": {"300 K": 129, "600 K": 195, "900 K": 229}, "gap_of_these_bands_eV": 1.54}, "structure": {"cell": {"a": 12.231, "b": 2.971, "c": 5.565, "beta": 96.67}, "sites": [["Pd", "4i", 0.3362, 0, 0.6696], ["Ge", "2a", 0, 0, 0], ["O", "4i", 0.1545, 0, 0.0885], ["O", "4i", 0.1725, 0, 0.5713], ["O", "4i", 0.4984, 0, 0.7743]], "relaxed_in": "r²SCAN+rVV10", "starting_structure": "a calculated one from the Alexandria database"}, "ground_state": {"method": "r²SCAN+rVV10", "program": "dft", "energy_above_hull_meV_per_atom": 76, "magnetic_order": "none"}, "notes_on_the_results": {"notes": ["The bands have a gap of 1.54 eV, against a gap of 1.53 eV without spin–orbit coupling.", "Within 0.3 eV of their top, the valence bands have maxima at the zone-boundary point k = (1, 0, 0) (one valley). Here k is in the reciprocal axes of the conventional cell. Valleys with a barrier of under 15 meV between them count as one.", "At 900 K and light doping, the undoped crystal's own electrons and holes shrink the second set's values, which then hang on the gap.", "The undoped values hang on the gap, and the coefficient above all on the assumption that electrons and holes have the same relaxation time. At 900 K they hold only for a perfect crystal, since a real one's defects can outnumber so few carriers. At 900 K the coefficient can be tens of μV/K off, since the sums count no state over 18 kT from the Fermi level. At 300 and 600 K the gap is too wide for the sums to give them.", "The highest power factor is sought among the dopings of 10¹⁷ to 10²¹ per cm³ that give the coefficient the carriers' own sign, and leave the Fermi level within 0.5 eV of the gap. At 600 and 900 K it is still rising at one of those limits."]}, "run_times": {"this_property": ["r²SCAN single point, 2 runs (9 atoms): 6 s (96 k-points) and 18 s (450 k-points) on 4 vCPUs (AMD EPYC).", "r²SCAN single point with band energies, 3 runs (9 atoms, 96 k-points): from 8 s (bands at 15 k-points) to 14 s (bands at 183 k-points) on 4 vCPUs (AMD EPYC), summing to 35 s.", "r²SCAN+SOC single point with band energies, 2 runs (9 atoms, 96 k-points): 14 s (bands at 164 k-points) and 22 s (bands at 128 k-points) on 16 vCPUs (Intel Xeon).", "BoltzTraP2, band interpolation and Boltzmann transport (9 atoms, 9 bands, 252 irreducible k-points): 7 s on 4 vCPUs (AMD EPYC).", "BoltzTraP2, band interpolation and search for valleys (9 atoms, 9 bands, 252 irreducible k-points): 4 s on 4 vCPUs (AMD EPYC).", "Together these used 14 vCPU-minutes."]}}